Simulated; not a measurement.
{"formula": "CrZrF6", "space_group": "I4/mmm", "property": "magnetic ordering temperature, exchange couplings and magnons", "method": {"name": "r²SCAN+U (U = 1 eV on Cr) fit to collinear orders' energies, with a classical Monte Carlo", "program": "The DFT code and UppASD 6.0.2", "known_error": "On oxides and fluorides with a U it was mostly too low, and came within a quarter of the measured ordering temperature for 7 of 9 in our first test but only 1 of 11 in a second, where it gave 0.1 to 2 times the measured one, and it was far too high for a ferromagnetic iodide."}, "notes": ["These values belong to the calculated collinear order, which may well not be the real one, and another order would have others.", "The couplings are from the energies of collinear orders, with the relaxed crystal held. 14 runs were made, in cells of up to 32 atoms. The k-meshes have 16 to 32 points.", "The model leaves out anisotropy, which can hold a collinear order against a small gain.", "The Curie–Weiss temperature is much rougher than an ordering temperature, and can have the wrong sign where couplings compete.", "A coupling's neighbours are the number of such pairs that an atom of its first site has, on average.", "With the same couplings, quantum spins S would have mean-field and Curie–Weiss temperatures (S + 1)/S times as large as these classical ones.", "With a U the couplings and magnons may still be too strong. Classical spins order too low, which can hide that in the temperature.", "The remaining notes are on the crystal's structure and ground state.", "In our tests on five chlorides and bromides, the gap in r²SCAN with a U was up to 1.5 eV too narrow. We have tested no fluoride, whose gap may be several eV too narrow.", "r²SCAN+U can choose the wrong magnetic order, or give one to a crystal that really has none.", "With a U, an order of the d orbitals can distort a crystal far more than it really does."], "caution": "Some of these results are doubtful; see the notes after them.", "values": {"neel_temperature_K": null, "mean_field_temperature_K": null, "curie_weiss_temperature_K": -5.9, "model_keeps_the_order": false, "magnon_bandwidth_meV": null, "mean_spins_with_what_they_induce_μB": {"Cr": 4.0}, "chief_couplings": [{"pair": "Cr–Cr", "distance_Å": 5.7, "neighbours": 4, "spins": "half opposed", "J_meV": -0.18}, {"pair": "Cr–Cr", "distance_Å": 5.89, "neighbours": 8, "spins": "half opposed", "J_meV": -0.07}, {"pair": "Cr–Cr", "distance_Å": 8.06, "neighbours": 4, "spins": "opposed", "J_meV": -0.07}]}, "structure": {"cell": {"a": 5.701, "c": 8.592}, "sites": [["Cr", "2a", 0, 0, 0], ["Zr", "2b", 0, 0, 0.5], ["F", "4e", 0, 0, 0.2689], ["F", "8h", 0.2484, 0.2484, 0]], "relaxed_in": "r²SCAN+U (U = 1 eV on Cr)", "starting_structure": "a calculated one from the Materials Project"}, "ground_state": {"method": "r²SCAN+U", "program": "dft", "energy_above_hull_meV_per_atom": 37, "magnetic_order": "antiferromagnetic"}, "notes_on_the_results": {"notes": ["They are fitted to E = −Σ J e·e over pairs of unit vectors, so a positive J favours parallel spins. There are 5 couplings, out to 8.1 Å, which take in those of longer bonds. The fit misses the energies by 0.00 meV per spin, where those energies span 0.98 meV per spin. One of the orders lies 0.09 meV per spin below the calculated order.", "All of one atom's couplings add up to: Cr +0.27 meV. In such a sum each counts as positive where it favours this order. In the model, parallel spins lie 0.89 meV per spin above this order, with the structure held.", "Cooled in UppASD, the model ends in a spiral or canted state, 0.09 meV per spin below this order. That gain is 41.0% of the cooled state's energy. In that state the Cr–Cr pairs at 5.70 Å that are parallel in this order have a mean cosine of −0.81, and the Cr–Cr pairs at 8.06 Å that are opposed in this order have a mean cosine of +0.71.", "In a classical Monte Carlo (UppASD) the cooled state orders at 0.42 K, against 1.7 K in mean field. Since that state isn't the collinear order that was calculated, neither of its temperatures is given as a value.", "The remaining notes are on the crystal's structure and ground state.", "The crystal's relaxation began in space group Fm-3m with 8 atoms in the primitive cell, and didn't keep that symmetry.", "The lowest calculated mixture of competing phases rests on the fitted energy of Cr, with which that metal's compounds are usually off by 0.1 eV for each of its atoms, and seldom by over 0.3. Alloys and other metal-rich compounds of Cr are left out in r²SCAN+U, and one of them might lower the mixture."]}, "run_times": {"this_property": ["r²SCAN+U single point, 4 runs (spin-polarised): from 23 s (16 atoms, 32 k-points) to 64 s (32 atoms, 16 k-points) on 4 vCPUs (AMD EPYC), summing to 3.0 min.", "r²SCAN+U single point, 10 runs (32 atoms, 16 k-points, spin-polarised): 17 to 45 s each on 16 vCPUs, summing to 4.4 min.", "UppASD, classical Heisenberg Monte Carlo temperature scan with the model's ground state (2 spins and 16 couplings per cell, supercells of some thousands of spins): 19 s on 16 vCPUs (Intel Xeon).", "Together these used 87 vCPU-minutes."]}}